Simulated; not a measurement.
{"material": "amorphous Zr₅₃Ta₃₅Y₁₂ oxide", "nominal_atomic_percent": {"O": 67.9, "Ta": 11.24, "Y": 3.85, "Zr": 17.01}, "how_its_cells_were_made": "The learned potential PET-MAD-S 1.6 cooled 6 melts of about 100 atoms (starting temperature 3800 to 4500 K) at 83 to 99 K/ps, with its pressure corrected to DFT's, to 45% of their starting temperature, and then to 300 K in a few ps. VASP, in r²SCAN+rVV10 without spin, then relaxed each glass's atoms and volume at 0 K. Springs kept the hot anions from pairing. So fast a quench leaves more disorder than a real glass has, and the composition may really crystallise or unmix.", "cell": "Number 4 of 6. One cell's values scatter about the glass's.", "atoms_in_the_cell": {"O": 66, "Ta": 11, "Y": 3, "Zr": 17}, "structure": {"method": "A learned potential's quench, last relaxed in r²SCAN+rVV10 by our DFT code.", "cubic_cell_side_angstrom": 10.807, "positions_angstrom": {"O": [[9.91, 1.17, 4.91], [8.41, 3.13, 6.98], [4.36, 5.7, 3.25], [7.21, 2.27, 4.71], [6.41, 10.6, 10.67], [5.18, 3.73, 5.06], [2.4, 3.62, 3.84], [0.55, 9.46, 3.41], [1.86, 7.09, 3.99], [4.67, 6.51, 8.47], [0.82, 3.38, 6.21], [4.87, 3.69, 10.3], [7.24, 0.57, 6.47], [2.01, 1.18, 6.32], [5.48, 1.25, 1.69], [6.15, 3.64, 2.57], [10.58, 0.81, 1.83], [6.81, 9.54, 8.45], [2.79, 4.86, 0.96], [0.96, 8.36, 6.07], [9.18, 9.62, 5.96], [8.18, 9.4, 3.35], [8.22, 5.08, 3.95], [2.59, 10.33, 1.85], [8.81, 4.37, 1.17], [9.91, 7.43, 4.01], [2.2, 2.4, 0.95], [1.35, 6.14, 7.01], [3.16, 4.37, 6.76], [4.0, 1.55, 4.11], [4.41, 8.63, 3.37], [8.06, 1.16, 2.53], [1.39, 9.93, 7.88], [8.97, 6.96, 1.67], [2.11, 7.94, 9.38], [9.29, 0.73, 8.42], [7.97, 4.61, 9.31], [10.67, 6.76, 9.78], [3.91, 9.83, 7.26], [9.44, 6.52, 6.53], [6.39, 5.97, 5.58], [1.14, 0.11, 10.13], [2.98, 7.45, 1.61], [2.08, 2.74, 8.71], [6.77, 1.98, 8.68], [6.54, 6.82, 3.1], [0.19, 5.14, 4.27], [2.19, 5.05, 9.47], [3.94, 7.56, 6.0], [0.54, 8.56, 0.75], [7.73, 2.3, 0.14], [7.4, 6.94, 9.39], [4.43, 1.78, 6.97], [6.54, 8.87, 5.77], [6.11, 8.54, 1.14], [9.26, 8.8, 8.83], [2.7, 9.83, 4.72], [3.82, 1.4, 9.87], [6.08, 0.03, 3.89], [0.57, 5.78, 1.73], [5.85, 4.35, 7.71], [10.03, 3.29, 2.91], [8.61, 9.64, 0.77], [10.24, 2.47, 10.61], [10.35, 4.35, 8.44], [5.31, 6.13, 0.51]], "Ta": [[0.25, 6.73, 5.39], [5.66, 1.98, 3.47], [8.3, 10.23, 7.57], [6.18, 5.04, 3.85], [1.42, 0.71, 1.03], [9.61, 5.35, 2.51], [3.0, 3.44, 10.37], [4.98, 7.21, 1.96], [2.37, 8.86, 3.15], [9.23, 2.38, 1.39], [1.31, 4.31, 7.73]], "Y": [[7.89, 7.52, 4.91], [0.63, 10.48, 5.55], [9.66, 3.33, 5.13]], "Zr": [[9.2, 6.13, 8.64], [7.39, 8.79, 10.17], [2.25, 5.29, 2.96], [3.04, 2.73, 5.5], [8.16, 0.28, 4.62], [8.8, 2.72, 9.06], [0.36, 9.09, 9.57], [6.02, 5.37, 9.52], [4.69, 5.7, 6.67], [5.8, 1.66, 10.4], [1.67, 6.53, 0.08], [9.81, 8.7, 2.17], [4.78, 9.44, 5.32], [6.83, 10.38, 1.89], [6.43, 2.61, 6.75], [3.0, 0.74, 8.03], [2.57, 8.23, 7.4]]}}, "density": {"method": "The volume that VASP's r²SCAN+rVV10 gave after the learned potential's quench.", "known_error": "It was 4% from the measured density (root mean square) in 45 oxide glasses and dense films.", "g_per_cm3": 6.4}, "thermal_conductivity": {"method": "Calculated by the harmonic theory of Allen and Feldman, in r²SCAN+rVV10 without spin, by our plane-wave PAW DFT code. That relaxed the cell's atoms again at its volume, to 0.003 eV/Å, and found its force constants by perturbation theory, at 500 eV and Γ. They were interpolated to 4×4×4 wavevectors, with the long-ranged forces of the Born charges. A mode's diffusivity sums its couplings to the others by the heat flux, and we gave that sum's delta function a Gaussian's standard deviation of 1.1 meV, which is four spacings of the lower half of the modes. The modes have Bose–Einstein statistics, and the structure is frozen at every temperature. Anharmonicity, the long free paths of sound waves, any electrons' heat and a film's interfaces are left out.", "known_error": "It usually reads low, and it failed its check on films. For about 55 bulk oxide glasses at room temperature, it gave a median 0.8 of the measured value, and 0.65 to 1.1 for eight in ten. About a quarter of those were measured as diffusivities, which we multiplied by our own heat capacities. For 19 oxide and nitride films the median was 0.8 too, but that range was 0.5 to 1.6, and it predicted the changes between one laboratory's films no better than assuming none. In–Zn and In–Ga–Zn oxides read 0.45 to 0.75, and no oxide of Hf or Zr could be checked. Other temperatures are nearly unchecked, and the cold values can be much lower still, as Si₃N₄'s was at 100 K.", "at_300_k_w_per_m_k": 0.847, "along_x_y_and_z_at_300_k_w_per_m_k": [0.795, 0.859, 0.888], "by_temperature_w_per_m_k": {"100 K": 0.411, "150 K": 0.576, "200 K": 0.697, "250 K": 0.784, "300 K": 0.847, "400 K": 0.926, "500 K": 0.971, "600 K": 0.997}}, "dielectric_response": {"method": "Perturbation theory in r²SCAN+rVV10 by our DFT code, on a shifted 2×2×2 mesh, with the ions' part from the harmonic modes at Γ. One soft mode can dominate that part in a cell.", "known_error": "These weren't themselves checked against measurements. In 356 oxide cells both constants were a median 2% above those of a method in VASP, whose static constant erred by about 25% against measured oxides. That one was 1.6 to 1.8 times too high for five of nine films with much La or Zr, and only 0.4 to 0.6 of the four highest measured constants, those of Nb₂O₅, SrTa₂O₆, LaLuO₃ and a bismuth borate.", "electronic_dielectric_constant": 4.44, "static_dielectric_constant": 23.1, "mean_born_charges_e": {"O": -2.5, "Ta": 5.8, "Y": 4.11, "Zr": 5.22}}, "run_times": ["r²SCAN+rVV10 relaxation, perturbation theory with a field and Allen–Feldman sums in our DFT code (97 atoms): 592 s on 16 vCPUs (AMD EPYC)."]}